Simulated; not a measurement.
{"layers_of": "C6H6", "formula": "C6H6", "series": "Only the coverage changes.", "abbreviations": {"C6H6": "benzene, C6H6"}, "face": "W(110)", "about": "Part of a network of reactions for the thermal atomic layer deposition of W on itself. The slab was cut from the crystal at rev-vdW-DF2's lattice (a = 3.172 Å), and is 6.7 Å thick, with its lowest 50% of atoms held. In rev-vdW-DF2's tests of this slab with Cl, CO and an adatom, a finer k-mesh than the energies' moved an energy of adsorption by up to 0.04 eV (2.1%), a wider cell (where the site was the same) by 0.010 eV (0.5%), and more held layers by 0.02 eV (0.8%), where the percentages are of those energies' mean size.", "method": "Plane-wave PAW DFT in our DFT code. rev-vdW-DF2 made the structures and vibrations, from starts that learned potentials proposed, and r²SCAN+rVV10, optB88-vdW and RPBE are single points on those structures. optB88-vdW is close kin to rev-vdW-DF2, so their agreement shows little. RPBE has no dispersion, so it binds large fragments too weakly, to the slab and to each other. A star marks what is adsorbed. Energies are electronic, with no zero-point energy unless they say so. PET-MAD ran with D3 dispersion. The slab is W100, with its lowest 50 atoms held, in a cell of 1.78 nm² by 25 Å, with a dipole correction. Its k-mesh is 2×2 shifted for structures and 3×3 shifted for energies, which are extrapolated from a Gaussian smearing of 0.2 eV. Each energy had a search for lower electronic states. rev-vdW-DF2's also tested for a magnet, and the other methods have spin only where it found one. Each layer is the lowest that was found with every copy whole and touching the slab, and with no atom of the slab over about 1.8 Å from its site. It has to repeat with the cell, so an order that doesn't fit is missed. Copies may not come within bonding distance, of about 1.25 single bonds, except by metal, Si or B atoms, or as bare P. Nothing here tests a layer against breaking up, or against a compound of the film. The cell holds only a few copies, and some counts can't pack evenly in it. So where the binding jumps, and by how much, depends on the cell as well as on the ligand. ", "known_errors": ["Against 9 binding energies of H, O and small molecules on Ru, Rh and Ir, derived from measurements, the mean absolute error was 0.33 eV (29% of the mean size) in rev-vdW-DF2, 0.49 (43%) in r²SCAN+rVV10, 0.33 (29%) in optB88-vdW and 0.29 (25%) in RPBE. In rev-vdW-DF2, all of them were too strong. RPBE's error is mostly that of NH₃ and two alkanes, which it binds too weakly or not at all. In rev-vdW-DF2, 7 differences between them of over 0.2 eV (0.61 on average) were 25% off, and 100% had the right sign. So rev-vdW-DF2 missed our pass mark (0.2 eV and 25%, with differences under 50% off and 85% right in sign). Trends between faces are barely tested. No measured case had a halogen, a precursor or a large ligand, or was on Mo or a compound.", "Against the 7 densest layers seen in vacuum on Ru and Rh, the mean absolute error was 0.10 of a layer (17% of the mean size) in rev-vdW-DF2, 0.14 (23%) in r²SCAN+rVV10, 0.10 (17%) in optB88-vdW and 0.08 (14%) in RPBE. Ours end where one more molecule binds by under 30 kT, partly at assumed temperatures, and Cl's and Br's were 56% and 31% too dense in rev-vdW-DF2, though slow sticking may limit the measured ones. Against 2 measured falls of binding with coverage on Ru, the mean absolute error was 0.18 eV (41% of the mean size) in rev-vdW-DF2, 0.15 (34%) in r²SCAN+rVV10, 0.18 (40%) in optB88-vdW and 0.07 (16%) in RPBE. So rev-vdW-DF2 met our pass mark (20% in the layers, and 0.2 eV and 50% in the falls). No measured case was of a large ligand, or on Mo or a compound.", "For 42 random fragments and faces, a search twice as long from another seed differed by 0.010 eV a copy on average over 216 counts (4% of their mean change with coverage), and 0.24 at worst, where no atom of the slab had moved by over 0.8 Å. Where one had, it was 0.037 eV a copy on average over 69 counts (11% of their mean change with coverage), and 0.23 at worst.", "In 54 random cases with no spin in the narrower cells, VASP's r²SCAN+rVV10 gave the changes in a copy's mean energy with coverage within 0.011 eV of this program's on average (2.4% of their mean size), and 0.05 eV at worst."], "search": "At each count the learned potential PET-MAD began 48 to 96 relaxations, of ordered and random arrangements and of changes to the lowest. Another learned potential also ranked the lowest, with short anneals. DFT relaxed up to 4 of each count, and a lower one may exist.", "reaction": "C6H6(g) → C6H6*", "how_to_read": "A further copy's energy is the mean for those added since the row before. Structures have z from the clean slab's highest atom, and leave out H. Distances between copies leave out H.", "clean_face_in_rev-vdW-DF2": {"sides_Å": [[13.73, 0.0], [-4.58, 12.95]], "repeats_of_its_smallest_cell": 25, "work_function_eV": 5.04, "highest_atoms_Å": "W 0.00 0.00 -2.16; W -0.92 2.59 -2.16; W -1.83 5.18 -2.16; W -2.75 7.77 -2.16; W -3.66 10.36 -2.16; W 2.75 0.00 -2.16; W 1.83 2.59 -2.16; W 0.92 5.18 -2.16; W 0.00 7.77 -2.16; W -0.92 10.36 -2.16; W 5.49 0.00 -2.16; W 4.58 2.59 -2.16; W 3.66 5.18 -2.16; W 2.75 7.77 -2.16; W 1.83 10.36 -2.16; W 8.24 0.00 -2.16; W 7.33 2.59 -2.16; W 6.41 5.18 -2.16; W 5.49 7.77 -2.16; W 4.58 10.36 -2.16; W 10.99 0.00 -2.16; W 10.07 2.59 -2.16; W 9.16 5.18 -2.16; W 8.24 7.77 -2.16; W 7.33 10.36 -2.16; W 0.92 1.30 0.00; W 0.00 3.88 0.00; W -0.92 6.47 0.00; W -1.83 9.06 0.00; W -2.75 11.65 0.00; W 3.66 1.29 0.00; W 2.75 3.89 0.00; W 1.83 6.47 0.00; W 0.92 9.06 0.00; W 0.00 11.65 0.00; W 6.41 1.29 0.00; W 5.49 3.88 0.00; W 4.58 6.47 0.00; W 3.66 9.06 0.00; W 2.75 11.65 0.00; W 9.16 1.29 0.00; W 8.24 3.88 0.00; W 7.32 6.47 0.00; W 6.41 9.06 0.00; W 5.49 11.65 0.00; W 11.90 1.29 0.00; W 10.99 3.88 0.00; W 10.07 6.47 0.00; W 9.16 9.06 0.00; W 8.24 11.65 0.00"}, "layers": [{"copies": 1, "per_nm²": 0.6, "each_further_copy_eV": {"rev-vdW-DF2": -2.6, "r²SCAN+rVV10": -2.95, "optB88-vdW": -2.36, "RPBE": -1.03, "range": "1.92 eV, 86% of their mean size (0.59 eV without RPBE)", "signs": "agree"}, "in_rev-vdW-DF2": {"copies_by_their_bonds": {"C to 1 W (×3); C to 2 W (×2); C to 3 W": 1}, "bonds_to_the_slab_Å": {"C–W": "2.20 to 2.67"}, "mean_bader_charge_e": -0.94, "work_function_eV": 4.53, "largest_move_of_a_slab_atom_Å": 0.14, "structure_Å": "C -0.69 8.26 1.99; C 0.60 8.90 2.27; C 1.76 8.05 2.27; C 1.66 6.60 2.32; C 0.32 6.02 2.27; C -0.86 6.83 2.27"}}, {"copies": 2, "per_nm²": 1.1, "each_further_copy_eV": {"rev-vdW-DF2": -2.52, "r²SCAN+rVV10": -2.89, "optB88-vdW": -2.28, "RPBE": -0.88, "range": "2.01 eV, 94% of their mean size (0.61 eV without RPBE)", "signs": "agree"}, "mean_of_all_copies_eV": {"rev-vdW-DF2": -2.56, "r²SCAN+rVV10": -2.92, "optB88-vdW": -2.32, "RPBE": -0.95}, "in_rev-vdW-DF2": {"copies_by_their_bonds": {"C to 1 W (×3); C to 2 W (×2); C to 3 W": 2}, "bonds_to_the_slab_Å": {"C–W": "2.20 to 2.67"}, "to_the_nearest_other_copy_Å": "3.74", "mean_bader_charge_e": -1.02, "work_function_eV": 4.14, "largest_move_of_a_slab_atom_Å": 0.14, "structure_Å": "C 1.11 10.82 1.98; C 0.95 9.38 2.25; C 2.14 8.58 2.24; C 3.47 9.18 2.32; C 3.56 10.63 2.28; C 2.40 11.46 2.27; C 12.62 4.72 1.98; C 12.79 6.16 2.25; C 11.59 6.96 2.23; C 10.26 6.36 2.32; C 10.17 4.91 2.27; C 11.34 4.07 2.27"}}, {"copies": 3, "per_nm²": 1.7, "each_further_copy_eV": {"rev-vdW-DF2": -2.38, "r²SCAN+rVV10": -2.75, "optB88-vdW": -2.16, "RPBE": -0.81, "range": "1.94 eV, 96% of their mean size (0.59 eV without RPBE)", "signs": "agree"}, "mean_of_all_copies_eV": {"rev-vdW-DF2": -2.5, "r²SCAN+rVV10": -2.86, "optB88-vdW": -2.27, "RPBE": -0.91}, "in_rev-vdW-DF2": {"copies_by_their_bonds": {"C to 1 W (×3); C to 2 W (×2); C to 3 W": 3}, "bonds_to_the_slab_Å": {"C–W": "2.20 to 2.67"}, "to_the_nearest_other_copy_Å": "4.19 to 4.20", "mean_bader_charge_e": -1.07, "work_function_eV": 3.78, "largest_move_of_a_slab_atom_Å": 0.16, "structure_Å": "C 0.23 5.69 1.99; C 0.05 4.26 2.27; C 1.23 3.44 2.27; C 2.57 4.02 2.33; C 2.68 5.47 2.25; C 1.52 6.32 2.27; C 2.98 13.44 2.00; C 2.81 12.01 2.28; C 4.00 11.20 2.27; C 5.33 11.79 2.33; C 5.44 13.24 2.25; C 4.27 14.09 2.27; C 7.52 8.24 1.99; C 7.35 6.81 2.27; C 8.54 5.99 2.24; C 9.88 6.58 2.33; C 9.97 8.04 2.28; C 8.81 8.88 2.27"}}, {"copies": 4, "per_nm²": 2.2, "each_further_copy_eV": {"rev-vdW-DF2": -2.3, "r²SCAN+rVV10": -2.67, "optB88-vdW": -2.09, "RPBE": -0.37, "range": "2.30 eV, 124% of their mean size (0.58 eV without RPBE)", "signs": "agree"}, "mean_of_all_copies_eV": {"rev-vdW-DF2": -2.45, "r²SCAN+rVV10": -2.82, "optB88-vdW": -2.22, "RPBE": -0.77}, "in_rev-vdW-DF2": {"copies_by_their_bonds": {"C to 1 W (×3); C to 2 W (×3)": 2, "C to 1 W (×3); C to 2 W (×2); C to 3 W": 2}, "bonds_to_the_slab_Å": {"C–W": "2.18 to 2.67"}, "to_the_nearest_other_copy_Å": "3.28 to 3.91", "mean_bader_charge_e": -1.14, "work_function_eV": 3.62, "largest_move_of_a_slab_atom_Å": 0.16, "structure_Å": "C 12.57 4.58 1.99; C 12.76 6.02 2.25; C 11.56 6.82 2.23; C 10.21 6.24 2.31; C 10.12 4.78 2.20; C 11.28 3.94 2.27; C 2.95 5.67 2.01; C 2.78 4.23 2.28; C 3.96 3.41 2.24; C 5.31 3.99 2.33; C 5.41 5.44 2.25; C 4.25 6.30 2.27; C 2.54 9.87 2.01; C 2.71 11.30 2.28; C 1.53 12.13 2.24; C 0.19 11.55 2.33; C 0.08 10.10 2.25; C 1.24 9.23 2.27; C 6.65 10.96 1.99; C 6.47 9.52 2.25; C 7.67 8.72 2.23; C 9.01 9.30 2.31; C 9.11 10.76 2.20; C 7.94 11.59 2.27"}}, {"copies": 5, "per_nm²": 2.8, "each_further_copy_eV": {"rev-vdW-DF2": 0.03, "r²SCAN+rVV10": -0.41, "optB88-vdW": 0.41, "RPBE": 2.67, "range": "3.08 eV, 350% of their mean size (0.82 eV without RPBE)", "signs": "differ"}, "mean_of_all_copies_eV": {"rev-vdW-DF2": -1.95, "r²SCAN+rVV10": -2.33, "optB88-vdW": -1.7, "RPBE": -0.09}, "in_rev-vdW-DF2": {"copies_by_their_bonds": {"C to 1 W (×3); C to 2 W (×3)": 2, "C to 1 W (×4); C to 2 W; C to 3 W": 2, "C to 1 W (×2); C to 2 W (×4)": 1}, "bonds_to_the_slab_Å": {"C–W": "2.13 to 2.67"}, "to_the_nearest_other_copy_Å": "2.94 to 3.13", "mean_bader_charge_e": -1.19, "work_function_eV": 3.51, "largest_move_of_a_slab_atom_Å": 0.11, "structure_Å": "C 3.50 7.48 2.03; C 3.48 8.91 2.26; C 2.23 9.59 2.10; C 0.97 8.88 2.25; C 1.04 7.41 2.20; C 2.28 6.69 2.24; C -2.59 13.24 2.04; C -2.57 11.81 2.26; C -1.32 11.13 2.10; C -0.05 11.85 2.25; C -0.13 13.31 2.20; C -1.37 14.03 2.24; C 6.62 5.89 2.23; C 5.43 5.02 2.24; C 5.54 3.60 2.29; C 6.81 3.00 1.97; C 8.05 3.75 2.21; C 7.92 5.22 2.12; C 6.40 9.24 2.29; C 5.93 10.60 2.13; C 6.84 11.72 2.17; C 8.25 11.48 2.29; C 8.72 10.12 2.13; C 7.81 8.99 2.17; C 11.17 4.02 2.21; C 11.31 2.55 2.12; C 12.61 1.88 2.23; C 13.80 2.75 2.24; C 13.69 4.17 2.29; C 12.42 4.77 1.97"}}, {"copies": 6, "per_nm²": 3.4, "each_further_copy_eV": {"rev-vdW-DF2": 0.61, "r²SCAN+rVV10": 0.73, "optB88-vdW": 0.32, "RPBE": 1.6, "range": "1.28 eV, 157% of their mean size (0.41 eV without RPBE)", "signs": "agree"}, "mean_of_all_copies_eV": {"rev-vdW-DF2": -1.53, "r²SCAN+rVV10": -1.82, "optB88-vdW": -1.36, "RPBE": 0.2}, "in_rev-vdW-DF2": {"copies_by_their_bonds": {"C to 1 W; C to 2 W; H to 1 W": 2, "C to 1 W (×3); C to 2 W (×3)": 2, "C to 1 W (×4); C to 2 W (×2)": 2}, "bonds_to_the_slab_Å": {"C–W": "2.15 to 2.61", "H–W": "1.94 to 1.95"}, "to_the_nearest_other_copy_Å": "3.04 to 3.18", "mean_bader_charge_e": -0.96, "work_function_eV": 3.47, "largest_move_of_a_slab_atom_Å": 0.17, "structure_Å": "C 2.11 5.60 4.01; C 1.33 5.42 2.89; C 1.42 4.24 2.04; C 2.40 3.26 2.49; C 3.23 3.50 3.61; C 3.10 4.65 4.37; C 1.12 10.70 2.08; C 0.13 11.73 2.28; C -1.26 11.37 2.17; C -1.67 9.96 2.22; C -0.62 8.96 2.17; C 0.80 9.29 2.27; C 6.56 3.19 1.99; C 6.28 1.77 2.23; C 7.38 0.86 2.24; C 8.77 1.33 2.30; C 8.97 2.77 2.21; C 7.89 3.72 2.26; C 4.04 9.01 2.30; C 3.82 7.57 2.21; C 4.90 6.61 2.27; C 6.24 7.12 2.00; C 6.53 8.53 2.22; C 5.44 9.45 2.24; C 9.74 5.61 4.37; C 9.60 6.75 3.61; C 10.43 7.01 2.50; C 11.42 6.04 2.04; C 11.52 4.86 2.88; C 10.74 4.68 4.01; C 8.07 11.53 2.27; C 7.11 12.57 2.06; C 7.46 13.97 2.26; C 8.89 14.27 2.11; C 9.93 13.23 2.17; C 9.47 11.84 2.17"}}, {"copies": 7, "per_nm²": 3.9, "each_further_copy_eV": {"rev-vdW-DF2": 1.81, "r²SCAN+rVV10": 1.51, "optB88-vdW": 2.27, "RPBE": 5.05, "range": "3.54 eV, 133% of their mean size (0.76 eV without RPBE)", "signs": "agree"}, "mean_of_all_copies_eV": {"rev-vdW-DF2": -1.05, "r²SCAN+rVV10": -1.35, "optB88-vdW": -0.84, "RPBE": 0.89}, "in_rev-vdW-DF2": {"copies_by_their_bonds": {"C to 1 W (×2); C to 3 W; H to 1 W (×2)": 2, "C to 1 W (×2); C to 2 W (×3)": 2, "C to 1 W (×2); C to 2 W (×4)": 1, "C to 1 W (×2); C to 2 W; C to 3 W": 1, "C to 1 W (×5); C to 2 W": 1}, "bonds_to_the_slab_Å": {"C–W": "2.20 to 2.67", "H–W": "1.97 to 2.15"}, "to_the_nearest_other_copy_Å": "2.83 to 3.10", "mean_bader_charge_e": -1.04, "work_function_eV": 3.48, "largest_move_of_a_slab_atom_Å": 0.17, "structure_Å": "C 4.43 6.07 2.29; C 3.98 6.34 3.59; C 3.15 5.46 4.28; C 2.68 4.33 3.61; C 3.09 4.04 2.30; C 4.27 4.72 1.72; C 9.37 9.29 2.21; C 9.76 8.99 3.53; C 10.53 9.90 4.27; C 10.98 11.06 3.64; C 10.59 11.39 2.33; C 9.45 10.68 1.70; C 6.67 0.02 2.08; C 5.56 -0.93 2.06; C 4.20 -0.38 2.02; C 3.93 1.02 2.37; C 5.07 1.84 2.55; C 6.38 1.42 2.34; C 1.34 7.44 2.10; C 0.39 6.34 2.16; C -1.01 6.65 2.27; C -1.43 8.00 2.07; C -0.48 9.11 2.13; C 0.91 8.81 2.27; C -1.14 3.51 2.06; C 0.23 2.95 2.04; C 0.49 1.54 2.34; C -0.67 0.70 2.43; C -1.99 1.18 2.34; C -2.25 2.57 2.08; C 7.49 4.23 3.35; C 7.14 5.54 3.41; C 7.68 6.49 2.47; C 8.97 6.15 1.83; C 9.46 4.74 1.87; C 8.45 3.76 2.37; C 6.12 11.17 2.24; C 6.42 9.77 2.36; C 5.37 8.85 2.40; C 3.99 9.21 2.31; C 3.69 10.63 2.12; C 4.78 11.61 2.21"}}], "denser_layers": "The search stopped once further copies bound over 3.5 eV more weakly than a lone one on PET-MAD. Beyond 5 in the cell further copies are unbound against C6H6(g) in every method, so those rows are forced packings. A real layer may saturate well before that.", "lower_structures": ["In rev-vdW-DF2, with 6 in the cell, a start in which a copy rose out of contact with the slab ended 0.62 eV a cell lower, so that layer is at best metastable."], "whether_the_methods_agree_on_further_copies": {"margin_eV": 0.05, "on_each_member's_sign": {"agree": 6, "disagree": 1}, "on_each_pair's_order": {"agree": 20, "disagree": 1}}, "run_times": ["a search for a fragment's layers with the learned potential PET-MAD (196 atoms): 3,556 s on 16 vCPUs (AMD EPYC).", "anneals by molecular dynamics, and relaxations with a learned potential, and not DFT, 7 runs (112 to 184 atoms): 89 to 189 s each on one shared H100.", "relaxations with a learned potential, and not DFT, 7 runs (112 to 184 atoms): 2 to 5 s each on one shared H100.", "rev-vdW-DF2 relaxation of a slab in our DFT code, 28 runs (100 to 184 atoms): 89 to 2,855 s each on 16 vCPUs (AMD EPYC, Intel Xeon).", "rev-vdW-DF2 single point on a slab in our DFT code, with a search for lower electronic states, 8 runs (100 to 172 atoms): 66 to 1,875 s each on 16 vCPUs (AMD EPYC, Intel Xeon).", "r²SCAN+rVV10 single point on a slab in our DFT code, with a search for lower electronic states, 8 runs (100 to 184 atoms): 301 to 957 s each on 16 vCPUs (AMD EPYC, Intel Xeon).", "optB88-vdW single point on a slab in our DFT code, with a search for lower electronic states, 8 runs (100 to 184 atoms): 108 to 375 s each on 16 vCPUs (AMD EPYC, Intel Xeon).", "RPBE single point on a slab in our DFT code, with a search for lower electronic states, 8 runs (100 to 184 atoms): 112 to 370 s each on 16 vCPUs (AMD EPYC, Intel Xeon).", "a run of our DFT code that needed more memory (184 atoms): 322 s on 16 vCPUs (AMD EPYC).", "rev-vdW-DF2 single point on a slab in our DFT code, with a search for lower electronic states (184 atoms): 590 s on 32 vCPUs (Intel Xeon)."]}